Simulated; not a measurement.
{"material": "amorphous Mg₀.₇Ga₀.₃O₁.₁₅ on 3C-SiC", "family": "amorphous insulators on silicon, germanium and other cubic channels", "design": {"channel": "3C-SiC", "host": "Mg", "guest": "Ga", "share": 0.3, "nitrogen": 0}, "what": "one cell of amorphous Mg₀.₇Ga₀.₃O₁.₁₅", "formula": "Ga18Mg42O69", "method": "Quenched from the melt with the learned potential PET-MAD, which also gave the vibrations, and relaxed with its cell in r²SCAN (our DFT code). The gap with vibrations is from one snapshot, so its difference from the gap at rest is noisy. A gap is at Γ. It passes over one filled level for every 20 anions, and up to as many empty ones that are spread over fewer than ten atoms. The optical permittivity is from r²SCAN in VASP.", "check_against_measurements": {"summary": "This method failed its check, against internal photoemission from one group on 12 channels and photoemission from seven groups on silicon. Between channels, a change in the insulator's conduction edge over the channel's valence edge was 0.68 eV off (root mean square), where 0.5 was allowed and predicting no change gives 0.70. A change of insulator was 0.69 eV off for electrons, against 0.64, and 0.87 for holes, against 0.92. Without silica, both were about twice as far off as predicting no change. Against internal photoemission, the conduction edges of insulators other than silica lay 0.5 eV too low on silicon, on average, and 0.5 eV too high on germanium. Barriers for holes were 0.7 eV too high on average, and Al₂O₃'s and HfO₂'s on silicon 0.9 to 2.3 eV too high. Nine of the alloy channels weren't compared, SiGe among them. The channel's gap, which the barrier for electrons subtracts, is unchecked, as are the density, the permittivity and the bonds.", "properties": {}}, "caveats": ["By our own rule, a cell is partly crystallised if its cations' strongest Bragg peak is over half a perfect crystal's. Glassy ones have 0.15 to 0.4 of it, and some lie between.", "The hybrid's gaps of these glasses can miss those of real films by about 2 eV either way. Silica's is 9.9 eV against a measured 8.9 (Afanas'ev and Stesmans, 2000)."], "quench_ps": 14.1, "partly_crystallised": false, "density_g_cm3": 3.69, "optical_permittivity_zz": 3.061, "gap_ev": {"r2scan": 3.155, "hse06": 4.187, "dielectric_dependent_pbe0": 5.66, "dielectric_dependent_pbe0_with_vibrations": 5.516}, "cations": {"Ga": {"anions_around": 4.222, "median_bond_angstrom": 1.871}, "Mg": {"anions_around": 4.69, "median_bond_angstrom": 2.036}}, "largest_force_left_ev_angstrom": 0.037, "structure_from_learned_potential": {"lattice_angstrom": [[11.54, 0.0, 0.0], [0.0, 11.54, 0.0], [0.0, 0.0, 11.54]], "sites_fractional": [["O", 0.2001, 0.8418, 0.8645], ["O", 0.576, 0.9384, 0.3732], ["O", 0.0868, 0.6853, 0.317], ["Mg", 0.1204, 0.3162, 0.5099], ["O", 0.7522, 0.7674, 0.7109], ["Mg", 0.2935, 0.469, 0.0039], ["O", 0.4692, 0.3593, 0.7667], ["O", 0.9726, 0.4213, 0.7983], ["Mg", 0.7205, 0.7323, 0.1065], ["O", 0.9174, 0.2395, 0.2078], ["O", 0.351, 0.6802, 0.7679], ["O", 0.8324, 0.0663, 0.4549], ["O", 0.7904, 0.329, 0.3939], ["O", 0.9562, 0.9537, 0.2631], ["Mg", 0.9485, 0.9341, 0.4397], ["O", 0.6031, 0.1764, 0.3891], ["O", 0.5218, 0.7004, 0.2004], ["Mg", 0.798, 0.1744, 0.3116], ["O", 0.6969, 0.0072, 0.9019], ["Mg", 0.9382, 0.4153, 0.3476], ["Mg", 0.5757, 0.0532, 0.2501], ["Mg", 0.4809, 0.314, 0.1697], ["O", 0.0883, 0.4147, 0.2583], ["Mg", 0.7766, 0.8312, 0.8822], ["Mg", 0.7105, 0.0712, 0.7442], ["Ga", 0.991, 0.5752, 0.843], ["Mg", 0.6641, 0.0425, 0.4812], ["Mg", 0.2619, 0.1457, 0.5844], ["Ga", 0.1601, 0.5562, 0.2448], ["O", 0.6759, 0.6949, 0.4688], ["O", 0.2045, 0.7316, 0.5587], ["Ga", 0.3577, 0.8045, 0.8635], ["Ga", 0.9186, 0.3055, 0.0636], ["Ga", 0.7341, 0.6072, 0.7379], ["O", 0.8803, 0.0986, 0.739], ["Mg", 0.2148, 0.2366, 0.0163], ["O", 0.166, 0.157, 0.2203], ["Mg", 0.4423, 0.9672, 0.6691], ["Mg", 0.6972, 0.1376, 0.0193], ["Ga", 0.5975, 0.5649, 0.529], ["O", 0.4726, 0.4028, 0.3241], ["O", 0.9454, 0.8598, 0.8233], ["O", 0.5363, 0.2158, 0.0148], ["Mg", 0.3708, 0.6773, 0.5939], ["O", 0.42, 0.2268, 0.5734], ["Ga", 0.5421, 0.2934, 0.6404], ["Mg", 0.7643, 0.3468, 0.558], ["O", 0.7974, 0.5084, 0.6277], ["Mg", 0.6046, 0.7796, 0.3337], ["Ga", 0.0727, 0.837, 0.2535], ["Ga", 0.8387, 0.9438, 0.1488], ["Mg", 0.1749, 0.6993, 0.7477], ["O", 0.8394, 0.5503, 0.3161], ["O", 0.4385, 0.935, 0.8363], ["Mg", 0.5624, 0.9191, 0.9477], ["Mg", 0.0172, 0.1067, 0.1713], ["Mg", 0.2458, 0.0124, 0.8426], ["O", 0.5801, 0.6086, 0.6848], ["Ga", 0.9546, 0.4646, 0.6356], ["Ga", 0.422, 0.1071, 0.0713], ["O", 0.3258, 0.0563, 0.445], ["O", 0.0909, 0.1466, 0.4945], ["O", 0.946, 0.0254, 0.0438], ["O", 0.6855, 0.2393, 0.6836], ["Mg", 0.9439, 0.1268, 0.9136], ["Mg", 0.181, 0.9074, 0.5632], ["O", 0.2778, 0.5672, 0.3536], ["O", 0.4479, 0.8294, 0.5664], ["O", 0.034, 0.4702, 0.4949], ["Mg", 0.5247, 0.6417, 0.0253], ["Mg", 0.0571, 0.6465, 0.4974], ["Ga", 0.6239, 0.3361, 0.3586], ["Mg", 0.0957, 0.2915, 0.8139], ["O", 0.6949, 0.4337, 0.8534], ["O", 0.3766, 0.7544, 0.0175], ["O", 0.92, 0.7588, 0.4791], ["Mg", 0.005, 0.8738, 0.9838], ["Mg", 0.3554, 0.4497, 0.4616], ["O", 0.6271, 0.7662, 0.9613], ["O", 0.1338, 0.9037, 0.3903], ["Ga", 0.0004, 0.9894, 0.7478], ["O", 0.1267, 0.6197, 0.8962], ["Mg", 0.2429, 0.7358, 0.3856], ["O", 0.4606, 0.6017, 0.4613], ["O", 0.848, 0.8219, 0.0453], ["Mg", 0.1994, 0.7164, 0.0172], ["Mg", 0.9352, 0.1437, 0.5709], ["O", 0.0136, 0.9251, 0.6049], ["O", 0.496, 0.96, 0.1049], ["Mg", 0.4374, 0.5751, 0.2924], ["O", 0.8771, 0.4562, 0.0706], ["Mg", 0.1794, 0.0712, 0.3666], ["O", 0.3371, 0.4928, 0.6341], ["O", 0.3052, 0.3394, 0.1244], ["Ga", 0.419, 0.8239, 0.1572], ["O", 0.0117, 0.6317, 0.6828], ["O", 0.6523, 0.3397, 0.1987], ["Mg", 0.7541, 0.4721, 0.1952], ["Mg", 0.9151, 0.7826, 0.6579], ["O", 0.1881, 0.2845, 0.6647], ["O", 0.2975, 0.0973, 0.9812], ["O", 0.838, 0.6225, 0.8711], ["O", 0.7313, 0.0619, 0.1774], ["O", 0.6157, 0.985, 0.633], ["O", 0.3483, 0.8302, 0.296], ["O", 0.0485, 0.2547, 0.9854], ["O", 0.6033, 0.4024, 0.5232], ["Mg", 0.4173, 0.9206, 0.4231], ["Ga", 0.7686, 0.511, 0.9681], ["O", 0.4385, 0.1554, 0.2243], ["Mg", 0.4521, 0.5408, 0.7782], ["Ga", 0.2107, 0.307, 0.254], ["O", 0.0924, 0.0922, 0.8266], ["Ga", 0.8178, 0.6912, 0.3785], ["O", 0.759, 0.7897, 0.263], ["O", 0.1133, 0.8284, 0.1048], ["O", 0.916, 0.3045, 0.6205], ["Mg", 0.8118, 0.3138, 0.7899], ["O", 0.2734, 0.003, 0.6729], ["O", 0.2637, 0.3075, 0.4065], ["Mg", 0.4155, 0.1955, 0.3989], ["O", 0.8173, 0.2384, 0.9494], ["Mg", 0.5477, 0.3592, 0.9161], ["Ga", 0.3078, 0.3661, 0.7289], ["O", 0.4555, 0.5044, 0.952], ["O", 0.2366, 0.5836, 0.1126], ["Mg", 0.6187, 0.8093, 0.6082], ["O", 0.2436, 0.3581, 0.8796], ["O", 0.6772, 0.571, 0.082]]}, "structure_after_r2scan": {"lattice_angstrom": [[11.787, 0.037, 0.061], [0.037, 11.328, 0.107], [0.061, 0.107, 11.393]], "sites_fractional": [["O", 0.2062, 0.8411, 0.8653], ["O", 0.5704, 0.9417, 0.3727], ["O", 0.0864, 0.6806, 0.3197], ["Mg", 0.1296, 0.3255, 0.5012], ["O", 0.7516, 0.765, 0.7138], ["Mg", 0.2963, 0.4682, 0.0036], ["O", 0.4642, 0.3537, 0.7653], ["O", 0.9729, 0.4161, 0.7968], ["Mg", 0.7116, 0.7305, 0.1116], ["O", 0.9184, 0.2449, 0.2141], ["O", 0.3491, 0.6775, 0.7689], ["O", 0.8297, 0.0714, 0.4531], ["O", 0.78, 0.3425, 0.3881], ["O", 0.9549, 0.9507, 0.2666], ["Mg", 0.9419, 0.9351, 0.4409], ["O", 0.5992, 0.178, 0.3913], ["O", 0.5336, 0.7079, 0.1965], ["Mg", 0.7891, 0.1829, 0.306], ["O", 0.7013, 0.0081, 0.9031], ["Mg", 0.941, 0.4157, 0.3453], ["Mg", 0.5762, 0.0566, 0.2461], ["Mg", 0.4853, 0.3192, 0.1642], ["O", 0.1005, 0.4074, 0.2732], ["Mg", 0.778, 0.8259, 0.8838], ["Mg", 0.7151, 0.0693, 0.7423], ["Ga", 0.9919, 0.5721, 0.8438], ["Mg", 0.6644, 0.0402, 0.4798], ["Mg", 0.2598, 0.1465, 0.5802], ["Ga", 0.1646, 0.5539, 0.2483], ["O", 0.678, 0.6907, 0.4666], ["O", 0.2038, 0.7329, 0.5612], ["Ga", 0.3616, 0.8082, 0.8579], ["Ga", 0.9191, 0.3066, 0.0634], ["Ga", 0.7306, 0.6012, 0.743], ["O", 0.8811, 0.0991, 0.7387], ["Mg", 0.2086, 0.2309, 0.0296], ["O", 0.1659, 0.1577, 0.2133], ["Mg", 0.4421, 0.9902, 0.6611], ["Mg", 0.6986, 0.1389, 0.0198], ["Ga", 0.5941, 0.5661, 0.5304], ["O", 0.4801, 0.4191, 0.3129], ["O", 0.9457, 0.857, 0.8243], ["O", 0.5383, 0.2164, 0.0107], ["Mg", 0.3687, 0.6816, 0.5935], ["O", 0.4347, 0.1799, 0.588], ["Ga", 0.5386, 0.2798, 0.6437], ["Mg", 0.7553, 0.3491, 0.5563], ["O", 0.7938, 0.5094, 0.6259], ["Mg", 0.6071, 0.7828, 0.3372], ["Ga", 0.068, 0.8334, 0.2534], ["Ga", 0.8336, 0.9373, 0.1582], ["Mg", 0.176, 0.7013, 0.7495], ["O", 0.8479, 0.5565, 0.3068], ["O", 0.445, 0.9377, 0.829], ["Mg", 0.5662, 0.9207, 0.9404], ["Mg", 0.0137, 0.1079, 0.1726], ["Mg", 0.24, 0.0148, 0.8437], ["O", 0.5786, 0.6133, 0.6862], ["Ga", 0.9484, 0.4634, 0.6337], ["Ga", 0.423, 0.111, 0.0668], ["O", 0.3189, 0.0473, 0.4418], ["O", 0.0915, 0.1547, 0.4865], ["O", 0.9402, 0.0236, 0.0485], ["O", 0.6827, 0.2406, 0.6906], ["Mg", 0.9392, 0.1253, 0.9143], ["Mg", 0.1804, 0.9106, 0.5619], ["O", 0.2797, 0.5688, 0.3564], ["O", 0.4472, 0.8348, 0.5733], ["O", 0.0315, 0.4711, 0.4946], ["Mg", 0.5273, 0.6388, 0.0221], ["Mg", 0.0554, 0.6487, 0.5011], ["Ga", 0.6174, 0.3391, 0.3562], ["Mg", 0.0977, 0.2867, 0.816], ["O", 0.6959, 0.4462, 0.8495], ["O", 0.38, 0.7548, 0.0157], ["O", 0.9177, 0.7599, 0.4797], ["Mg", 0.9938, 0.8684, 0.9894], ["Mg", 0.3655, 0.4547, 0.4579], ["O", 0.6285, 0.7631, 0.9571], ["O", 0.1372, 0.8997, 0.3851], ["Ga", 0.0004, 0.9896, 0.7471], ["O", 0.1233, 0.6194, 0.8974], ["Mg", 0.2369, 0.7392, 0.3848], ["O", 0.4623, 0.6101, 0.4606], ["O", 0.8418, 0.8167, 0.0491], ["Mg", 0.2011, 0.7199, 0.0137], ["Mg", 0.9364, 0.1475, 0.5656], ["O", 0.014, 0.928, 0.6017], ["O", 0.5005, 0.9639, 0.1003], ["Mg", 0.4345, 0.5937, 0.2905], ["O", 0.8785, 0.4588, 0.0729], ["Mg", 0.1781, 0.0682, 0.3616], ["O", 0.3405, 0.4921, 0.6308], ["O", 0.3095, 0.3376, 0.1244], ["Ga", 0.4252, 0.8268, 0.1524], ["O", 0.0096, 0.6304, 0.6814], ["O", 0.656, 0.3255, 0.195], ["Mg", 0.756, 0.4632, 0.2021], ["Mg", 0.9116, 0.7805, 0.6601], ["O", 0.1913, 0.2871, 0.6612], ["O", 0.2987, 0.0987, 0.9804], ["O", 0.8428, 0.6225, 0.8727], ["O", 0.7311, 0.0628, 0.1798], ["O", 0.621, 0.984, 0.6344], ["O", 0.3553, 0.8174, 0.2945], ["O", 0.0472, 0.2504, 0.9904], ["O", 0.5911, 0.3985, 0.5258], ["Mg", 0.4163, 0.9129, 0.4224], ["Ga", 0.7706, 0.5139, 0.9722], ["O", 0.4388, 0.1573, 0.2235], ["Mg", 0.4513, 0.5403, 0.7757], ["Ga", 0.224, 0.3028, 0.2586], ["O", 0.0882, 0.0932, 0.8275], ["Ga", 0.8181, 0.6919, 0.3792], ["O", 0.7582, 0.8003, 0.2652], ["O", 0.1083, 0.826, 0.1032], ["O", 0.9033, 0.3052, 0.6169], ["Mg", 0.8126, 0.3143, 0.7862], ["O", 0.2671, 0.0036, 0.6741], ["O", 0.2827, 0.3018, 0.4118], ["Mg", 0.4211, 0.1795, 0.4025], ["O", 0.8178, 0.2428, 0.9506], ["Mg", 0.552, 0.36, 0.9099], ["Ga", 0.3044, 0.3686, 0.7327], ["O", 0.4572, 0.501, 0.9517], ["O", 0.2384, 0.5837, 0.1129], ["Mg", 0.6106, 0.8081, 0.625], ["O", 0.2393, 0.3591, 0.8818], ["O", 0.6748, 0.5642, 0.0868]]}, "run_times": ["r²SCAN and HSE06 on the channel's crystal in our DFT code (8 atoms): 9 s on 16 vCPUs (AMD EPYC).", "melt, quench and vibrations of the glass with PET-MAD, 6 runs (129 atoms): 2,548 to 2,621 s each on 4 vCPUs (AMD EPYC).", "r²SCAN relaxation of the glass in our DFT code, 6 runs (129 atoms): 105 to 604 s each on 16 vCPUs (AMD EPYC, Intel Xeon).", "levels of the glass in our DFT code, once with HSE06 and twice with dielectric-dependent PBE0, 6 runs (129 atoms): 422 to 652 s each on 16 vCPUs (AMD EPYC, Intel Xeon).", "melt and quench of the insulator on the channel with PET-MAD, 10 runs (251 atoms): 547 to 1,607 s each on 16 vCPUs (AMD EPYC, Intel Xeon).", "r²SCAN relaxation of the stack in our DFT code, 10 runs (251 atoms): 83 to 375 s each on 16 vCPUs (AMD EPYC, Intel Xeon)."]}